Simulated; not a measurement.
{"formula": "IrPd2Zn8", "space_group": "Immm", "property": "relaxed structure and formation energy", "method": {"name": "r²SCAN", "program": "dft", "known_error": "On alloys and other crystals with few anions or none in our tests, it missed measured formation enthalpies by 0.05 eV per atom and volumes by 1.5% on average. Its competing phases and elements may have used any of our builds. Put on one zero, their energies agreed within 0.13 meV per atom in nine of ten, but about one magnetic run in fifty ended in another state."}, "notes": ["A learned potential took the relaxation's first steps, and DFT finished it. No distortion of lower symmetry was looked for, except any that an order of spins or orbitals brings, so the crystal may be unstable against one.", "The values with spin–orbit coupling rest on a further run, with no atom moved. All the others leave it out.", "The hull is built from a list of measured and predicted phases of these elements, in the same method. Most of those were relaxed by a learned potential and then loosely by DFT, which in a few left the potential's cell as it was.", "In our tests the cohesive energies of 22 transition metals missed by 0.4 eV per atom on average, and a compound carries its elements' errors in proportion.", "The states at the Fermi level are averaged over about 0.1 eV.", "A label such as Zn1 counts that element's sites, in the structure's order.", "The formation energy is relative to fcc Ir, fcc Pd (ferromagnetic in r²SCAN, unlike the real metal; the moments lower that metal by about 10 meV per Pd atom) and hcp Zn.", "Our list of phases has no other structure of this formula, so none was compared."], "values": {"formation_energy_eV_per_atom": -0.334, "energy_above_hull_meV_per_atom": 26, "cohesive_energy_eV_per_atom": 2.8, "band_gap_eV": 0.0, "states_at_fermi_level_per_eV_per_atom": 0.3, "unenhanced_sommerfeld_coefficient_mJ_per_K2_per_mol_of_atoms": 0.7, "density_g_per_cm3": 9.81, "volume_Å3_per_atom": 14.28, "magnetic_order": "none", "formation_energy_with_spin_orbit_eV_per_atom": -0.33, "band_gap_with_spin_orbit_eV": 0.0, "states_at_fermi_level_with_spin_orbit_per_eV_per_atom": 0.29, "dimensions_of_bonding": 3, "is_polar": false, "nearest_neighbours_Å": {"Ir–Zn": 2.56, "Pd–Zn": 2.57, "Zn–Zn": 2.63}, "neighbours": {"Ir": "12 Zn (4 at 2.56, 4 at 2.67 and 4 at 2.87 Å) [cuboctahedron]", "Pd": "10 Zn at 2.57 to 2.71 Å", "Zn1": "7 Zn (5 at 2.63 and 2 at 2.64 Å), 2 Pd at 2.71 Å and 2 Ir at 2.87 Å", "Zn2": "8 Zn (2 at 2.64, 2 at 2.76 and 4 at 2.84 Å), 2 Pd at 2.65 Å and 2 Ir at 2.67 Å [distorted cuboctahedron]", "Zn3": "1 Ir at 2.56 Å, 3 Pd (2 at 2.57 and 1 at 2.61 Å) and 6 Zn at 2.63 to 2.84 Å"}, "shortest_distances_of_other_pairs_Å": {"Ir–Pd": 3.38}, "lowest_mixture_of_other_formulas": [{"formula": "PdZn3", "space_group": "I4/mmm", "share_of_atoms": 0.682, "formation_energy_eV_per_atom": -0.376, "structure_is_from": "the Materials Project"}, {"formula": "Ir4Zn9", "space_group": "I4/mmm", "share_of_atoms": 0.295, "formation_energy_eV_per_atom": -0.305, "structure_is_from": "our own calculations"}, {"formula": "PdZn", "space_group": "P4/mmm", "share_of_atoms": 0.023, "formation_energy_eV_per_atom": -0.596, "structure_is_from": "the Materials Project"}], "energy_above_that_mixture_meV_per_atom": 26}, "structure": {"cell": {"a": 4.111, "b": 6.65, "c": 11.494}, "sites": [["Ir", "2a", 0, 0, 0], ["Pd", "4i", 0, 0, 0.2941], ["Zn", "4h", 0, 0.1977, 0.5], ["Zn", "4j", 0.5, 0, 0.1487], ["Zn", "8l", 0, 0.2942, 0.1432]], "relaxed_in": "r²SCAN", "before_relaxation": {"source": "a calculated one from the Alexandria database", "space_group": "Immm", "cell": {"a": 4.123, "b": 6.774, "c": 11.717}, "sites": [["Ir", "2a", 0, 0, 0], ["Pd", "4i", 0, 0, 0.2949], ["Zn", "4h", 0, 0.198, 0.5], ["Zn", "4j", 0.5, 0, 0.1487], ["Zn", "8l", 0, 0.2911, 0.1437]]}}, "notes_on_the_results": {"notes": ["No lower state came from starting with parallel or opposed spins."]}, "run_times": {"relaxation_and_ground_state": ["The learned potential PET-MAD, first guess at the structure, which DFT may not use (11 atoms): 11 s on 4 vCPUs (Intel Xeon).", "r²SCAN single point, 9 runs (11 atoms): from 14 s (72 k-points, spin-polarised) to 23 s (243 k-points, spin-polarised, light settings) on 4 vCPUs (AMD EPYC), summing to 2.7 min.", "r²SCAN single point, 5 runs: from 9 s (11 atoms, 648 k-points) to 27 s (22 atoms, 162 k-points, spin-polarised, light settings) on 16 vCPUs (AMD EPYC), summing to 97 s.", "r²SCAN relaxation, 2 runs (11 atoms): 11 s (240 k-points, 6 steps) and 17 s (648 k-points, 4 steps) on 16 vCPUs (AMD EPYC).", "r²SCAN single point with band energies (11 atoms, 300 k-points, bands at 233 k-points): 13 s on 16 vCPUs (AMD EPYC).", "r²SCAN single point with density of states (11 atoms, 135 k-points, 1,080-point k-mesh for the density of states): 12 s on 16 vCPUs (AMD EPYC).", "r²SCAN+SOC single point with density of states (11 atoms, 135 k-points, 1,080-point k-mesh for the density of states): 37 s on 16 vCPUs (AMD EPYC).", "Together these used 61 vCPU-minutes."]}}